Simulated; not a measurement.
{"formula": "TlFeScCl6", "space_group": "C2", "property": "relaxed structure and formation energy", "method": {"name": "r²SCAN+U+rVV10 (U = 2.5 eV on Fe)", "program": "our DFT code", "known_error": "On oxides and halides with a U in our tests, it missed measured formation enthalpies by 0.03 eV per atom and volumes by 2% on average. Its competing phases and elements may have used any of our builds. Put on one zero, their energies agreed within 0.13 meV per atom in nine of ten, but about one magnetic run in fifty ended in another state."}, "notes": ["A learned potential took the relaxation's first steps, and DFT finished it. No distortion of lower symmetry was looked for, except any that an order of spins or orbitals brings, so the crystal may be unstable against one.", "The values with spin–orbit coupling rest on a further run, with no atom moved and the spins started along c. All the others leave it out. In our tests on six compounds, our DFT code and VASP differed by 0.01 eV per atom on average in the coupling's effect on the formation energy.", "The hull is built from a list of measured and predicted phases of these elements, in the same method. Most of those were relaxed by a learned potential and then loosely by DFT, which in a few left the potential's cell as it was.", "The energies of the metals with a U, and of O₂, F₂ and Cl₂, each have a shift that is fitted to measured formation enthalpies.", "A label such as Cl1 counts that element's sites, in the structure's order.", "The crystal's structure is within 0.1 Å of space group P312.", "Our list of phases has no other structure of this formula, so none was compared.", "Its gap is called direct or indirect in the zone of the magnetic cell, which is twice as large as the crystal's primitive cell and folds its bands.", "In our tests on five chlorides and bromides, the gap in r²SCAN with a U was up to 1.5 eV too narrow.", "r²SCAN+U+rVV10 can choose the wrong magnetic order, or give one to a crystal that really has none.", "With a U, an order of the d orbitals can distort a crystal far more than it really does."], "caution": "Some of these results are doubtful; see the notes after them.", "values": {"formation_energy_eV_per_atom": -1.736, "energy_above_hull_meV_per_atom": 25, "band_gap_eV": 3.05, "gap_is_direct": true, "least_direct_gap_eV": 3.05, "density_g_per_cm3": 3.44, "volume_Å3_per_atom": 27.75, "magnetic_order": "antiferromagnetic", "kind_of_order_is_decided_in_this_method": false, "net_moment_μB_per_formula_unit": 0.0, "formation_energy_with_spin_orbit_eV_per_atom": -1.715, "band_gap_with_spin_orbit_eV": 3.03, "dimensions_of_bonding": 3, "is_polar": false, "nearest_neighbours_Å": {"Fe–Cl": 2.48, "Sc–Cl": 2.48, "Tl–Cl": 3.14}, "neighbours": {"Tl": "6 Cl (2 at 3.14 and 4 at 3.15 Å) [TlCl₆ octahedron, angles 83 to 97°]", "Fe": "6 Cl (4 at 2.48 and 2 at 2.51 Å) [FeCl₆ octahedron, angles 83 to 98°]", "Sc": "6 Cl (2 at 2.48 and 4 at 2.50 Å) [ScCl₆ octahedron, angles 82 to 99°]", "Cl1": "1 Fe at 2.48 Å, 1 Sc at 2.50 Å (Fe–Cl–Sc 98°) and 1 Tl at 3.15 Å", "Cl2": "1 Fe at 2.48 Å, 1 Sc at 2.50 Å (Fe–Cl–Sc 97°) and 1 Tl at 3.15 Å", "Cl3": "1 Sc at 2.48 Å, 1 Fe at 2.51 Å (Sc–Cl–Fe 97°) and 1 Tl at 3.14 Å"}, "shortest_distances_of_other_pairs_Å": {"Fe–Sc": 3.72}, "lowest_mixture_of_other_formulas": [{"formula": "TlFeCl3", "space_group": "Pnma", "share_of_atoms": 0.556, "formation_energy_eV_per_atom": -1.23, "structure_is_by_analogy": true}, {"formula": "ScCl3", "space_group": "R-3", "share_of_atoms": 0.444, "formation_energy_eV_per_atom": -2.426, "structure_is_from": "the Materials Project"}], "energy_above_that_mixture_meV_per_atom": 25}, "structure": {"cell": {"a": 6.465, "b": 11.199, "c": 6.898, "beta": 90.22}, "sites": [["Tl", "2a", 0, 0, 0], ["Fe", "2b", 0, 0.6663, 0.5], ["Sc", "2b", 0, 0.3316, 0.5], ["Cl", "4c", 0.1264, 0.5002, 0.706], ["Cl", "4c", 0.1842, 0.8139, 0.7048], ["Cl", "4c", 0.1859, 0.1874, 0.7102]], "relaxed_in": "r²SCAN+U+rVV10 (U = 2.5 eV on Fe)", "before_relaxation": {"source": "a calculated one from the Alexandria database", "space_group": "P312", "cell": {"a": 6.51, "c": 7.171}, "sites": [["Tl", "1a", 0, 0, 0], ["Fe", "1d", "1/3", "2/3", 0.5], ["Sc", "1f", "2/3", "1/3", 0.5], ["Cl", "6l", 0.0025, 0.3755, 0.6993]]}}, "notes_on_the_results": {"notes": ["The lowest orders that were compared lie within 1 meV per magnetic atom of each other, so in this method the crystal would order only below about 10 K, if at all, unless other pairs of spins couple more strongly.", "The crystal's relaxation began in space group P312 with 9 atoms in the primitive cell, and didn't keep that symmetry.", "Through its 6 Cl, Tl shares corners with 6 Fe and 6 Sc. Through its 6 Cl, Fe shares edges with 3 Sc, and corners with 6 Tl. Through its 6 Cl, Sc shares edges with 3 Fe, and corners with 6 Tl.", "The formation energy is relative to hcp Tl, Fe's fitted energy, hcp Sc (ferromagnetic in r²SCAN+rVV10, unlike the real metal; the moments lower that metal by about 40 meV per Sc atom) and Cl₂'s fitted energy.", "The magnetic order is undecided, since the lowest states are too close to rank with confidence.", "The gap depends on the order: in r²SCAN+U+rVV10 and on the same k-points, another state, with a net moment of 4.0 μB per formula unit, has a gap that is 0.06 eV narrower.", "Occupations of the d shells' natural orbitals, out of 1 for each spin, with U = 2.5 eV on Fe: Fe, majority 1.00 × 5 and minority 0.99, 0.13, 0.10, 0.03 × 2.", "The electrons with a U may settle in several states, and this is the lowest that a search found in this cell. The orbitals with a U have less symmetry than the starting structure, and the atoms were free to follow."]}, "run_times": {"relaxation_and_ground_state": ["The learned potential PET-OMat, first guess at the structure, which DFT may not use (9 atoms): 6 s on 4 vCPUs (Intel Xeon).", "Our DFT code, r²SCAN+U+rVV10 single point (9 atoms, 4×4×4 k-mesh, spin-polarised): 61 s on 4 vCPUs (Intel Xeon).", "Our DFT code, r²SCAN+U+rVV10 search for the lowest filling of the orbitals, 3 runs (spin-polarised, light settings): from 90 s (18 atoms, 8 k-points) to 3.0 min (9 atoms, 12 k-points) on 4 vCPUs (Intel Xeon), summing to 6.8 min.", "Our DFT code, r²SCAN+U+rVV10 single point, 8 runs (9 atoms): from 11 s (36 k-points, light settings) to 73 s (36 k-points, spin-polarised) on 4 vCPUs (Intel Xeon), summing to 5.0 min.", "Our DFT code, r²SCAN+U+rVV10 single point, 7 runs (18 atoms, spin-polarised, light settings): from 5 s (12 k-points) to 23 s (24 k-points) on 16 vCPUs, summing to 80 s.", "Our DFT code, r²SCAN+U+rVV10 relaxation, 5 runs (spin-polarised): from 6 s (9 atoms, 36 k-points, 2 steps) to 97 s (18 atoms, 72 k-points, 2 steps) on 16 vCPUs, summing to 3.1 min.", "Our DFT code, r²SCAN+U+rVV10 single point with band energies, 4 runs (18 atoms, spin-polarised): from 21 s (18 k-points, bands at 12 k-points) to 1.9 min (72 k-points, bands at 92 k-points) on 16 vCPUs, summing to 3.6 min.", "Our DFT code, r²SCAN+U+rVV10+SOC single point with band energies (18 atoms, 18 k-points, bands at 12 k-points): 63 s on 16 vCPUs (Intel Xeon).", "Together these used 3.3 vCPU-hours."]}}